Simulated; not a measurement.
{"formula": "FeSe", "space_group": "Cmme", "property": "relaxed structure and ground state", "method": {"name": "B3LYP", "program": "dft", "in_general": "The crystal is relaxed with density functional theory in a plane-wave PAW code, using B3LYP, a hybrid functional that was fitted to molecules, with a fifth of exact exchange, with spin. DFT starts from a learned potential's guess (PET-MAD or PET-OMat) where that lies near the starting structure, and from the starting structure too where the guess goes far. A few collinear magnetic orders are tried wherever a moment survives, and the relaxation keeps the starting symmetry unless such an order lowers it. All this is at 0 K, for perfectly ordered crystals, without zero-point energy, spin–orbit coupling, a Hubbard U or long-range dispersion forces. Here r²SCAN relaxes each crystal first and searches its magnetic orders. B3LYP then relaxes it again on a coarser k-mesh, and its energy is corrected to the usual mesh by the change that r²SCAN shows between the two. In HSE06, where we tested it, that leaves an error of about 2 meV per atom in an insulator, and up to 20 in a metal. Where both functionals give a crystal no moments and a gap of over 0.15 eV, and r²SCAN shows that the coarser mesh displaces its structure, that is corrected in the same way."}, "caution": "Some of these results are doubtful; see the notes after them.", "values": {"volume_Å3_per_atom": 42.6, "density_g_per_cm3": 2.63, "formation_energy_eV_per_atom": -0.604, "band_gap_eV": 2.04, "least_direct_gap_eV": 2.04, "magnetic_order": "antiferromagnetic", "net_spin_moment_μB_per_formula_unit": 0.0, "largest_atomic_spin_moment_μB": 3.29}, "structure": {"cell": {"a": 5.557, "b": 5.947, "c": 10.313}, "sites": [["Fe", "4a", 0.25, 0, 0], ["Se", "4g", 0, 0.25, 0.1388]], "relaxed_in": "B3LYP", "starting_structure": "a measured one from the Crystallography Open Database", "before_relaxation": {"space_group": "P4/nmm", "origin_choice": 2, "cell": {"a": 3.774, "c": 5.522}, "sites": [["Fe", "2a", 0.75, 0.25, 0], ["Se", "2c", 0.25, 0.25, 0.2653]]}}, "measured": ["The calculation began from the structure of COD 4002152 (Greenfield et al., Chemistry of Materials, 2014, doi:10.1021/cm5041612)."], "notes_on_the_results": {"notes": ["Relaxed FeSe: space group Cmme, 4 atoms in the primitive cell, 42.60 Å³ per atom, 2.63 g/cm³", "The crystal began in space group P4/nmm with 4 atoms in the primitive cell, and lost some of that symmetry.", "Neighbours: Fe has 4 Se at 2.49 Å and 4 Fe (2 at 2.78 and 2 at 2.97 Å) [FeSe₄ tetrahedron]. Se has 4 Fe at 2.49 Å.", "The strongest bonds, judged by their lengths, form layers, and the shortest contact between those is Se–Se at 7.95 Å.", "DFT ends in this structure both from the starting structure and from a learned potential's guess. Those two relaxations were in r²SCAN, from whose result B3LYP went on.", "Formation energy: −0.604 eV per atom, from ferromagnetic bcc Fe (space group Im-3m) and trigonal Se (space group P3_121).", "Magnetism: antiferromagnetic, with no net moment. Spins are parallel out to 2.78 Å, and opposed in all of the Fe–Fe pairs at 2.97 Å and in all at 4.07 Å. The moments within atomic spheres, whose radii are about 0.4 of each atom's shortest bond and so grow with it, are Fe ±3.29 μB. r²SCAN searched the magnetic orders from 19 collinear starts, and its best with opposed spins was then relaxed in B3LYP, as were parallel spins. In B3LYP it lies 219 meV per Fe below them, give or take 8 on these k-meshes. So that difference isn't given as the energy between orders. In r²SCAN itself, the best order with opposed spins lies 336 meV per Fe below parallel spins. The parallel state has little or no gap there.", "r²SCAN had relaxed the crystal to 22.28 Å³ per atom.", "In our tests HSE06 gave gaps of over 1 eV to several magnetic chalcogenides of V to Ni that may really be metals. So this one's gap may be false too, and its energy and structure are less sure than usual.", "Band gap (B3LYP): 2.04 eV, direct. That is in the zone of the magnetic cell, which is twice as large as the crystal's primitive cell and folds its bands. On this structure r²SCAN's gap is 0.94 eV, and direct."], "on_the_method": {"caveats": ["In our tests HSE06 gave gaps of over 1 eV to several magnetic chalcogenides of V to Ni that may really be metals. So this one's gap may be false too, and its energy and structure are less sure than usual.", "Its layers, chains or molecules are all but unbound in this functional, so its volume probably depends on where the relaxation stopped."]}}, "run_times": {"this_calculation": ["r²SCAN single point, 42 runs: from 4 s (4 atoms, 384 k-points, spin-polarised, light settings) to 24 s (4 atoms, 1,152 k-points, spin-polarised) on 4 vCPUs, summing to 7.4 min.", "r²SCAN single point, 9 runs (spin-polarised, light settings): from 7 s (16 atoms, 100 k-points) to 26 s (16 atoms, 128 k-points) on 16 vCPUs, summing to 2.2 min.", "r²SCAN relaxation, 8 runs (4 atoms): from 8 s (150 k-points, spin-polarised, 4 steps) to 18 s (490 k-points, spin-polarised, 13 steps) on 4 vCPUs (AMD EPYC), summing to 93 s.", "r²SCAN relaxation, 24 runs (spin-polarised): from 4 s (8 atoms, 96 k-points, 2 steps) to 72 s (8 atoms, 600 k-points, 6 steps) on 16 vCPUs, summing to 8.4 min.", "r²SCAN single point (16 atoms, 96 k-points, spin-polarised, light settings): 47 s on 16 vCPUs (Intel Xeon).", "B3LYP single point, 2 runs (8 atoms, spin-polarised): 12 s (25 k-points) and 30 s (64 k-points) on 16 vCPUs (AMD EPYC).", "PBEsol+U single point, 2 runs (spin-polarised): 2 s (4 atoms, 32 k-points) and 3 s (8 atoms, 16 k-points) on 4 vCPUs (AMD EPYC).", "B3LYP single point, 3 runs (spin-polarised): from 53 s (4 atoms, 128 k-points) to 89 s (8 atoms, 64 k-points) on 16 vCPUs, summing to 3.8 min.", "PBEsol+U search for the lowest filling of the orbitals (4 atoms, 32 k-points, spin-polarised, light settings): 25 s on 4 vCPUs (AMD EPYC).", "PBEsol+U single point (4 atoms, 32 k-points, spin-polarised): 2 s on 4 vCPUs (AMD EPYC).", "B3LYP relaxation, 4 runs (spin-polarised): from 21 s (4 atoms, 75 k-points, 2 steps) to 9.9 min (4 atoms, 128 k-points, 25 steps) on 16 vCPUs, summing to 17 min.", "r²SCAN single point with band energies, 2 runs (8 atoms, 147 k-points, spin-polarised): 7 s (bands at 18 k-points) and 10 s (bands at 80 k-points) on 16 vCPUs (AMD EPYC).", "B3LYP single point with band energies (8 atoms, 25 k-points, bands at 6 k-points, spin-polarised): 54 s on 16 vCPUs (Intel Xeon).", "Together these used 9.6 vCPU-hours."]}}